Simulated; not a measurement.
{"formula": "NbCo10B3", "space_group": "Fm-3m", "property": "electric field gradients and quadrupole couplings", "method": {"name": "r²SCAN", "program": "dft", "known_error": "In our tests on 74 crystals, none a known magnet or with a U, 83 quadrupole couplings lay typically 10% from the measured ones, but small ones can be far off, and in four salts with nearly degenerate d orbitals Fe's Mössbauer splittings were mostly 1.6 to 3 times too large."}, "notes": ["The gradients are for atoms at rest. Vzz is the tensor's principal value of largest size. A coupling is the size of eQVzz/h, for the isotope's tabulated quadrupole moment Q (Stone, IAEA, INDC(NDS)-0833, 2021). A site's number counts its element's sites in the structure's order.", "The gradients are those of the magnetic state, whose order, uneven filling of the orbitals or slight distortion can give a site a gradient or an asymmetry that the structure's symmetry forbids. Where it makes a site's atoms differ, the largest is given. An NQR line leaves out the hyperfine field of that order, which would split it.", "The remaining notes are on the crystal's structure and ground state.", "r²SCAN puts the magnetic metals Cr, Fe and Co too low in energy beside many of their compounds, so one that has been made can seem unstable, most of all where that element is among its competing phases.", "r²SCAN can give a metal moments that are too large, or that the real one lacks, and can choose the wrong order."], "caution": "Some of these results are doubtful; see the notes after them.", "values": {"sites": {"Nb": {"Vzz_1e21_V_per_m2": 0.0}, "Co1": {"Vzz_1e21_V_per_m2": 3.23, "asymmetry": 0.0, "isotope": "59Co", "quadrupole_coupling_size_MHz": 32.8, "highest_NQR_line_MHz": 7.04}, "Co2": {"Vzz_1e21_V_per_m2": 6.96, "asymmetry": 0.27, "isotope": "59Co", "quadrupole_coupling_size_MHz": 70.7, "highest_NQR_line_MHz": 15.0}, "B": {"Vzz_1e21_V_per_m2": 0.17, "asymmetry": 0.0, "Vzz_axis": "along ⟨100⟩", "isotope": "11B", "quadrupole_coupling_size_MHz": 0.171, "highest_NQR_line_MHz": 0.085}}}, "structure": {"cell": {"a": 10.41}, "sites": [["Nb", "8c", 0.25, 0.25, 0.25], ["Co", "32f", 0.3836, 0.3836, 0.3836], ["Co", "48h", 0, 0.1706, 0.1706], ["B", "24e", 0.2736, 0, 0]], "relaxed_in": "r²SCAN", "starting_structure": "a calculated one from the Alexandria database"}, "ground_state": {"method": "r²SCAN", "program": "dft", "energy_above_hull_meV_per_atom": 60, "magnetic_order": "ferromagnetic"}, "notes_on_the_results": {"notes": ["Among the atoms of B, Vzz lies along 3 different directions.", "By Löwdin's projections, B's p orbital along the axis of Vzz holds 0.99 electrons, and the two across it 1.00 each on average. These counts move charge from anions to cations, so they compare only between sites with like neighbours, and to about 0.03 electron. In our tests an imbalance of under 0.2 electron followed the gradient poorly.", "At Co1 and Co2, a coarser mesh of k-points may change the gradient by up to a quarter, or by 0.04 × 10²¹ V/m² where it is small."]}, "run_times": {"this_property": ["r²SCAN single point with electric field gradients, 2 runs (28 atoms, spin-polarised): 37 s (6×6×6 k-mesh) and 53 s (7×7×7 k-mesh) on 16 vCPUs (Intel Xeon).", "r²SCAN single point (28 atoms, 7×7×7 k-mesh, spin-polarised): 59 s on 16 vCPUs (Intel Xeon).", "Together these used 40 vCPU-minutes."]}}